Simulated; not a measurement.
{"formula": "ReBr3", "space_group": "R-3m", "property": "dielectric response", "method": {"name": "r²SCAN perturbation theory for the field, and r²SCAN+rVV10 finite displacements for the vibrations, at 0 K", "program": "dft", "known_error": "In our tests against measurements, in r²SCAN, electronic permittivities under 5, in transition metals' compounds, were typically 10% off (4 crystals), and static ones under 20 were 4% off (85, mostly measured at room temperature)."}, "notes": ["In our tests on crystals that have gaps under 1.5 eV and no Pb or Bi, the electronic permittivity was up to 40% off.", "The indices and the reflectance, at normal incidence, hold well below the gap and above the vibrations, and the polarisability is by Clausius and Mossotti's relation. A single permittivity is a mean over directions, and the single index and the reflectance follow from the mean electronic permittivity. The principal indices are listed lowest first, and the birefringence is their spread.", "Tensors have x along a and y in the plane of a and b, and a Born tensor is that of the atom at its site's listed position, with a row for each direction of the field. An element's sites are numbered in the structure's order.", "The listed frequencies are harmonic, at Γ and transverse, with each degenerate set given once. Stability away from Γ wasn't calculated.", "The values leave out spin–orbit coupling."], "caution": "Some of these results are doubtful; see the notes after them.", "structure": {"cell": {"a": 10.658, "c": 21.831}, "sites": [["Re", "18h", 0.076, 0.924, 0.2756], ["Br", "18h", 0.1068, 0.8932, 0.1682], ["Br", "18h", 0.1062, 0.8938, 0.3885], ["Br", "18h", 0.1594, 0.8406, 0.7221]], "relaxed_in": "r²SCAN+rVV10", "starting_structure": "a calculated one from the Materials Cloud three-dimensional crystals database, as copied in the data set Massive Atomic Diversity"}, "values": {"static_permittivity": 5.56, "electronic_permittivity": 4.97, "ionic_permittivity": 0.59, "refractive_index": 2.23, "principal_refractive_indices": [2.112, 2.287, 2.287], "birefringence": 0.174, "reflectance_below_the_gap": 0.145, "electronic_polarisability_Å3_per_formula_unit": 16.2, "static_permittivity_tensor": [[5.78, 0, 0], [0, 5.78, 0], [0, 0, 5.12]], "electronic_permittivity_tensor": [[5.23, 0, 0], [0, 5.23, 0], [0, 0, 4.46]], "born_charges_e": [{"site": "Re", "mean": 1.67, "tensor": [[1.73, -0.68, 0.27], [-0.68, 0.94, -0.16], [0.07, -0.04, 2.34]]}, {"site": "Br1", "mean": -0.54, "tensor": [[-0.14, 0.18, 0.59], [0.18, 0.06, -0.34], [0.47, -0.27, -1.53]]}, {"site": "Br2", "mean": -0.76, "tensor": [[-1.05, 0.75, -0.84], [0.75, -0.18, 0.49], [-0.46, 0.27, -1.04]]}, {"site": "Br3", "mean": -0.38, "tensor": [[-0.91, 0.4, 0.16], [0.4, -0.44, -0.09], [-0.02, 0.01, 0.22]]}], "infrared_active_frequencies_cm-1": [44, 90, 103, 110, 116, 117, 125, 132, 146, 148, 185, 202, 210, 218, 242, 257, 264, 277], "permittivity_that_each_adds": [0.0, 0.01, 0.03, 0.01, 0.0, 0.01, 0.01, 0.05, 0.03, 0.01, 0.05, 0.04, 0.16, 0.01, 0.13, 0.02, 0.01, 0.01], "other_optical_frequencies_cm-1": [22, 47, 59, 64, 64, 82, 90, 91, 99, 105, 111, 119, 122, 123, 132, 141, 152, 170, 180, 181, 183, 200, 214, 220, 253, 253, 261, 269], "highest_polar_longitudinal_frequency_cm-1": 279}, "ground_state": {"method": "r²SCAN+rVV10", "program": "dft", "energy_above_hull_meV_per_atom": 0, "magnetic_order": "none"}, "notes_on_the_results": {"notes": ["The least direct gap is only 1.02 eV in r²SCAN+rVV10, whose gaps are usually too narrow, so the electronic permittivity and the figures that grow with it may be too large. In our tests r²SCAN's ε∞ was 7% above measurement in GaAs, but 29% in Cu₂O, whose band edge has d states.", "Of the 0.59 that the ions add to the mean permittivity, 0.16 comes from the vibration at 210 cm⁻¹ (kinetic energy 77% Br and 23% Re), 0.13 from that at 242 cm⁻¹ (56% Br and 44% Re) and 0.05 from that at 132 cm⁻¹ (87% Br and 13% Re). The polar vibrations' mean frequency, weighted by what each adds and taken over inverse squares, is 175 cm⁻¹. That leaves out those under 103 cm⁻¹, which together add only 0.01.", "The lowest optical vibration's kinetic energy is 82% Br and 18% Re, and the highest one's 88% Re and 12% Br.", "The structure's symmetry forbids piezoelectricity.", "The remaining notes are on the crystal's structure and ground state.", "At its size, the gap in r²SCAN+rVV10 is typically 20 to 40% too narrow, by our tests, and can be under half the real one."]}, "run_times": {"this_property": ["r²SCAN+rVV10 finite-difference Γ-point phonons with their ground state (24 atoms, 50 k-points): 3.2 min on 16 vCPUs (Intel Xeon).", "r²SCAN DFPT permittivity and Born charges with their ground state (24 atoms, 50 k-points, further k-points of its own for the field's response): 4 s on one H100 GPU.", "Together these used 51 vCPU-minutes and 4 s of an H100."]}}